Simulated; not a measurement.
{"formula": "IrPd2Pt", "space_group": "P4mm", "property": "Bader charges", "method": {"name": "r²SCAN, with Bader's analysis of the density", "program": "our DFT code", "known_error": "In our tests on over 100 crystals, our DFT code's and VASP's mean charges of an element differed by 0.01 e in the median, and by about 0.3 e at most, in perchlorates, where our DFT code's match a calculation with all the electrons."}, "notes": ["A Bader charge is not an oxidation state: in a salt it's usually smaller, and in an alloy it also counts how the atoms share the space.", "Our own script averages the atoms' charges, and gives any maximum of the density on a bond between two like atoms of a non-metal or metalloid to those atoms.", "Electrons between the atoms, as in an electride, count as an atom's unless the density has a maximum there.", "The values leave out spin–orbit coupling.", "The remaining notes are on the crystal's structure and ground state.", "The magnetic orders were compared without spin–orbit coupling, which is strong on Ir, and can change which is lowest."], "caution": "The crystal's structure or ground state is in some doubt; see the notes after the results.", "structure": {"cell": {"a": 2.764, "c": 7.763}, "sites": [["Ir", "1a", 0, 0, 0], ["Pd", "1a", 0, 0, 0.5004], ["Pd", "1b", 0.5, 0.5, 0.7567], ["Pt", "1b", 0.5, 0.5, 0.2428]], "relaxed_in": "r²SCAN", "starting_structure": "a calculated one from the Alexandria database"}, "values": {"mean_charges_e": {"Ir": 0.08, "Pd": 0.01, "Pt": -0.11}, "mean_basin_volumes_Å3": {"Ir": 14.9, "Pd": 14.5, "Pt": 15.4}}, "ground_state": {"method": "r²SCAN", "program": "our DFT code", "energy_above_hull_meV_per_atom": 88, "magnetic_order": "ferromagnetic", "kind_of_order_is_decided_in_this_method": false}, "notes_on_the_results": {"notes": ["The remaining notes are on the crystal's structure and ground state.", "The magnetic order is undecided, since the lowest states are too close to rank with confidence. DFT often gives a metal weak moments that the real one lacks, so this one's may not be real.", "Spin–orbit coupling takes the ground state's largest spin moment from 0.43 to 0.09 μB."]}, "run_times": {"this_property": ["Our DFT code, r²SCAN single point with Bader charges (4 atoms, 3,468 k-points, spin-polarised): 3.2 min on 4 vCPUs (AMD EPYC)."]}}